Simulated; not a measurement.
{"formula": "SnNb(PO4)2", "space_group": "C2/m", "property": "a calculation that gave no result", "of": {"calculation": "magnetocrystalline anisotropy", "settings": {"functional": "r2SCAN", "self-consistent": false}}, "method": {"name": "magnetocrystalline anisotropy, for the crystal as relaxed in r²SCAN", "program": "dft"}, "notes": ["The remaining notes are on the crystal's structure and ground state.", "r²SCAN can choose the wrong magnetic order, or give one to a crystal that really has none."], "caution": "The crystal's structure or ground state is in some doubt; see the notes after the results.", "structure": {"cell": {"a": 8.227, "b": 5.318, "c": 7.511, "beta": 92.32}, "sites": [["Sn", "2a", 0, 0, 0], ["Nb", "2c", 0, 0, 0.5], ["P", "4i", 0.3596, 0, 0.7271], ["O", "4i", 0.2317, 0, 0.5692], ["O", "4i", 0.2869, 0, 0.9075], ["O", "8j", 0.0358, 0.2601, 0.2956]], "relaxed_in": "r²SCAN", "starting_structure": "a calculated one from the Alexandria database"}, "ground_state": {"method": "r²SCAN", "program": "dft", "energy_above_hull_meV_per_atom": 83, "magnetic_order": "antiferromagnetic"}, "notes_on_the_results": {"notes": ["The anisotropy is not settled, since second variation couldn't be solved, and self-consistent runs alone aren't made for an order of so low a symmetry. The finest k-mesh has 54 points, with a smearing of 0.05 eV.", "The remaining notes are on the crystal's structure and ground state.", "Without a U, the gap in r²SCAN of a compound with moments on an open d shell can be several times too narrow."]}, "run_times": {"this_calculation": ["r²SCAN single point with force-theorem magnetic anisotropy, stopped by an error (24 atoms, 54 k-points, spin-polarised): 56 s on 16 vCPUs (AMD EPYC).", "r²SCAN single point (24 atoms, 54 k-points, spin-polarised): 31 s on 16 vCPUs (AMD EPYC).", "pymatgen, Ewald sums of magnetic dipoles: 1 s on 4 vCPUs (Intel Xeon).", "Together these used 23 vCPU-minutes."]}}